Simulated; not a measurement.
{"formula": "RbK2PdF5", "space_group": "P4/mbm", "property": "Seebeck coefficient against doping and temperature", "of": {"carriers": "electrons"}, "method": {"name": "Boltzmann equation at a constant relaxation time, on r²SCAN's bands with spin–orbit coupling", "program": "The DFT code and BoltzTraP2 26.3.1", "known_error": "In our only tests with gaps over 1 eV in r²SCAN, on three oxides and TiCoSb, whose gaps reach 2.2 eV, it fell short of all 14 measured coefficients, typically by a third."}, "notes": ["BoltzTraP2 interpolated the bands from 24 k-points that symmetry leaves distinct, and misses further points near the edges by about 1 meV.", "Each mass is that of one parabolic band with as many electrons and the same conductivity or Seebeck coefficient.", "While one sign of carrier conducts, the coefficient depends on how the relaxation time changes with energy, and not on its length. The second set of values has scattering in proportion to the density of states, which in doped crystals missed measurements by more, nearly always falling short, and sometimes had the wrong sign.", "Doping only moves the Fermi level in the static crystal's bands, which is crude at 10²¹ per cm³. Phonon drag and polarons are left out, and whether the crystal can be so doped or so heated isn't calculated.", "The remaining notes are on the crystal's structure and ground state.", "In our tests on compounds of Rh, Ir, Pd, Pt or Au with oxygen or a halogen, the gap in r²SCAN was typically 30 to 50% narrower than HSE06's, which may itself be too wide."], "caution": "Some of these results are doubtful; see the notes after them.", "structure": {"cell": {"a": 7.154, "c": 6.215}, "sites": [["Rb", "2a", 0, 0, 0], ["K", "4h", 0.1725, 0.6725, 0.5], ["Pd", "2d", 0, 0.5, 0], ["F", "2b", 0, 0, 0.5], ["F", "8k", 0.363, 0.863, 0.2224]], "relaxed_in": "r²SCAN", "starting_structure": "a calculated one from the Materials Project"}, "values": {"net_doping_per_cm3": [1e+18, 1e+19, 1e+20, 1e+21], "seebeck_coefficient_microvolt_per_K": {"300 K": [-811, -613, -414, -209], "600 K": [-813, -615, -416, -211], "900 K": [-813, -615, -416, -211]}, "seebeck_coefficient_with_scattering_by_density_of_states_microvolt_per_K": {"300 K": [-816, -617, -418, -213], "600 K": [-815, -617, -418, -213], "900 K": [-815, -617, -418, -213]}, "seebeck_coefficient_by_axis_microvolt_per_K": {"a": {"300 K": [-770, -572, -373, -168], "600 K": [-792, -594, -395, -190], "900 K": [-800, -602, -403, -198]}, "c": {"300 K": [-813, -614, -415, -211], "600 K": [-814, -615, -416, -211], "900 K": [-814, -615, -416, -211]}}, "conductivity_over_relaxation_time_1e18_per_ohm_m_s": {"300 K": [0.00081, 0.0081, 0.081, 0.76], "600 K": [0.00046, 0.0046, 0.045, 0.42], "900 K": [0.00031, 0.0031, 0.031, 0.29]}, "conductivity_over_relaxation_time_by_axis_1e18_per_ohm_m_s": {"a": {"300 K": [4.9e-05, 0.00049, 0.0048, 0.041], "600 K": [2.2e-05, 0.00021, 0.0021, 0.019], "900 K": [1.4e-05, 0.00014, 0.0013, 0.012]}, "c": {"300 K": [0.0023, 0.023, 0.23, 2.2], "600 K": [0.0013, 0.013, 0.13, 1.2], "900 K": [0.00091, 0.0091, 0.09, 0.84]}}, "fermi_level_above_the_conduction_band_bottom_eV": {"300 K": [-0.22, -0.16, -0.1, -0.04], "600 K": [-0.46, -0.34, -0.22, -0.1], "900 K": [-0.7, -0.52, -0.34, -0.16]}, "conductivity_mass_in_electron_masses": {"300 K": [35, 35, 35, 37], "600 K": [62, 62, 62, 67], "900 K": [90, 90, 91, 98]}, "seebeck_mass_in_electron_masses": {"300 K": [12, 12, 12, 10], "600 K": [5.9, 5.9, 5.9, 5.3], "900 K": [4.0, 4.0, 3.9, 3.5]}, "highest_power_factor_over_relaxation_time_1e10_W_per_m_K2_s": {"300 K": 3.3, "600 K": 1.9, "900 K": 1.3}, "doping_at_that_power_factor_per_cm3": {"300 K": 1e+21, "600 K": 1e+21, "900 K": 1e+21}, "seebeck_coefficient_at_that_power_factor_microvolt_per_K": {"300 K": -209, "600 K": -211, "900 K": -211}, "gap_of_these_bands_eV": 2.68}, "ground_state": {"method": "r²SCAN", "program": "dft", "energy_above_hull_meV_per_atom": 0, "magnetic_order": "none"}, "notes_on_the_results": {"notes": ["The electrons are so heavy that they may hop rather than move in bands, which the calculation assumes.", "The bands have a gap of 2.68 eV, against a gap of 2.79 eV without spin–orbit coupling.", "Within 0.3 eV of their bottom, the conduction bands have minima at R (one valley, shared by 2 bands). Valleys with a barrier of under 15 meV between them count as one.", "The values without an axis are for grains of all orientations side by side. It can conduct under 5% as well in the plane of a and b as it does at best, so the coefficient there is of little use.", "The highest power factor is sought among the dopings of 10¹⁷ to 10²¹ per cm³ that give the coefficient the carriers' own sign, and leave the Fermi level within 0.5 eV of the gap. At 300, 600 and 900 K it is still rising at one of those limits."]}, "run_times": {"this_property": ["r²SCAN+SOC single point with band energies, 2 runs (18 atoms, 36 k-points): 20 s (bands at 24 k-points) and 23 s (bands at 32 k-points) on 16 vCPUs (AMD EPYC).", "BoltzTraP2, band interpolation and Boltzmann transport (18 atoms, 16 bands, 24 irreducible k-points): 7 s on 4 vCPUs (AMD EPYC).", "BoltzTraP2, band interpolation and search for valleys (18 atoms, 16 bands, 24 irreducible k-points): 3 s on 4 vCPUs (AMD EPYC).", "Together these used 12 vCPU-minutes."]}}